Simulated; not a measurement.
{"property": "core-level binding energies and their shifts (XPS)", "surface": "Mo(110), with half a layer of O in threefold hollows (2×1)", "species": "Ta(NMe2)5 (pentakis(dimethylamido)tantalum), after a reaction on the surface. It is split into C8H24N4Ta (bonded to the surface's Mo and O) and C2H6N (bonded to the surface's Mo). Within the adsorbate 1 Ta–N bond opened.", "series": ["Core levels of the products of the adsorption of compounds of Ta on Mo(110), with half a layer of O in threefold hollows (2×1), changing the ligands", "Core levels of the products of the adsorption of Ta(NMe2)5 on metals with adsorbed O, changing the metal, with its usual cover of O", "Core levels of the products of the adsorption of Ta(NMe2)5 on the metals, nitrides and oxides that meet in selective deposition, changing the surface"], "slab": "The slab was cut from the bulk crystal, with 4 atomic layers. The lowest 2 are held at the bulk's places. Here its cell has 64 Mo, 8 O, Ta, 10 C, 5 N and 30 H in all, on 1.12 nm², which makes 0.89 of the added species per nm². The pattern of O is borrowed from W(110).", "definition": "A binding energy is the energy that takes one electron out of that atom's core shell, with the other electrons relaxed and the nuclei held, as in the main line of an X-ray photoelectron spectrum (XPS). It counts from the Fermi level. For a shift from a gas, the clean face's work function is added. A shift is this line less the other, so that a positive one is a higher binding energy. Its initial-state part is the change in the depth of the shell's Kohn–Sham level without a hole, and its final-state part is the rest, which is negative where the hole is better screened. Satellites, multiplets and vibrations are left out.", "method": "Plane-wave PAW DFT in VASP 6.6.1, in r²SCAN, RPBE and PBEsol, all on that one structure, with a cutoff of 450 eV, real-space projectors, Gaussian smearing of 0.15 eV, a Γ-centred 3×3 mesh, and the Coulomb kernel cut off across the vacuum. The PAW files are Mo_sv, O, Ta_pv, C, N_GW and H. Each energy is the difference of two self-consistent total energies, with and without the hole (ΔSCF). The hole is spherical and has no spin, and the rest of the core is frozen. The runs have no spin. The electron goes to the Fermi level. Our own classical correction, for a charge and its mirror image with the calculated dipole, takes out the repulsion of the hole's periodic images. Charges are Bader's, from critic2, and count the hole's own. They're only a rough guide to a shift, since a hole makes its atom's basin swell, and the border between two atoms of one element moves easily. So a species' gain of Bader electrons overstates what the hole draws from the slab, most of all where its atom is bonded to the surface. A bond here is a distance within about 0.4 Å of the sum of two covalent radii.", "scale": "The calculation gives only differences, so each functional is made to match one measured line of each element, which no shift depends on: Ta 4f7/2 at 21.6 eV from the Fermi level in tantalum (as given by the X-Ray Data Booklet); N 1s at 405.52 eV in NH3 gas (as given by Jana and Herbert, 2023); C 1s at 290.84 eV in CH4 gas (as given by Wang and Chong, 2025); Mo 3d5/2 at 227.9 eV from the Fermi level in molybdenum (as given by the X-Ray Data Booklet); O 1s at 539.9 eV in H2O gas (as given by Ozaki et al., 2016).", "known_errors": "Our lab check was on faces of metals, clean and with atoms or small molecules. r²SCAN missed 19 measured shifts of the substrate's own top atoms by 0.07 eV on average, or 20% of their mean size (RPBE by 0.06 eV and PBEsol by 0.06 eV), and by 0.1 at most, and had the right sign in 15 of the 15 of 0.2 eV or more. It missed 34 binding energies by 0.20 eV on average, or 0.05% (RPBE by 0.26 eV and PBEsol by 0.27 eV), and by 0.7 at most. In a change of those from one species or surface to another it missed by 0.29 eV, or 23% of the changes' mean size. That met our own marks. It had no case like this one, with such a species on this sort of substrate, so these values' errors may be larger. A transition metal's own line in a compound is less sure: r²SCAN missed 6 measured shifts of Ti, Cr, Fe and Co between gases by 0.45 eV on average, or 18% (HSE06 by 0.30 eV). The scale of Ta is set in a metallic crystal, and carries over to other materials less well. On such scales r²SCAN's binding energies of gases were off from measurements by -0.1 to +0.1 eV for Sn, -1.2 to -0.3 eV for Ti, -1.1 to -0.3 eV for Cr, +0.3 to +0.4 eV for Fe and +0.2 to +0.9 eV for Co (at most 0.3%), and no other element was tested. A distance between such a line and another element's has that error too, and shifts between like compounds should be surer. On the molecules by which we chose the PAW files, r²SCAN's shifts differed on average from those of all-electron PySCF, whose whole core relaxes, by 0.19 eV for Ta (6%; 3 molecules; 0.07 eV in the final-state part alone), 0.04 eV for N (1%; 8 molecules; 0.02 eV in the final-state part alone), 0.05 eV for C (1%; 10 molecules; 0.03 eV in the final-state part alone), 0.17 eV for Mo (3%; 4 molecules; 0.04 eV in the final-state part alone) and 0.03 eV for O (2%; 8 molecules; 0.05 eV in the final-state part alone). In tests on Al, Cu or Ru, a line moved by 0.02 eV on average and 0.07 at most with the holes twice as far apart, at the same coverage (6 holes, in PBEsol); by 0.01 eV on average and 0.02 at most with a finer k-mesh (6 holes, in PBEsol); by 0.04 eV on average and 0.14 at most with a cutoff of 600 eV and exact projectors (6 holes, in r²SCAN). At the top of a tall species the holes' distance moved one by 0.11 eV. No thicker slab of a metal was tested. No shift of a surface species from a free molecule was checked against measurements, and such a one also has the error of the face's vacuum level. The lines are for this coverage, and include the field of the species in the other cells. In three PBEsol tests outside metals, a quarter of the coverage moved a line by 0.14 to 0.37 eV, or 14 to 27% of the species' change to the vacuum level. A line also depends on its structure: bonds 0.02 Å shorter moved one molecule's Hf 4f by 0.22 eV.", "substrate": {"about": "Its own lines are of a hole in a supercell of 64 atoms of the bulk crystal, at the slab's calculated lattice. The scales' crystals have lattices of their own, so even a pure metal's line can differ a little from the one that sets its scale.", "binding_energy_eV": {"Mo 3d5/2": {"r²SCAN": 227.9, "RPBE": 227.9, "PBEsol": 227.9}}, "clean_face's_work_function_eV": {"r²SCAN": 5.09, "RPBE": 4.9, "PBEsol": 5.16}, "work_function_with_the_species_in_r²SCAN_eV": 2.99}, "lines": [{"line": "Ta 4f7/2", "atom": "Ta1", "which_is": "Ta in C8H24N4Ta, bonded to 4 N, and to 2 O of the surface", "atoms_like_it_with_itself": 1, "bond_lengths_ang": {"N": [2.01, 2.02, 2.04, 2.24], "surface O": [2.18, 2.19]}, "height_over_the_clean_face's_outermost_heavy_atom_ang": 2.1, "binding_energy_eV": {"r²SCAN": 25.25, "RPBE": 24.93, "PBEsol": 24.8}, "shifts": [{"from": "free Ta(NMe2)5's Ta bonded to 5 N", "eV": {"r²SCAN": 0.97, "RPBE": 0.83, "PBEsol": 1.06}, "initial-state_part_in_r²SCAN_eV": 3.01, "final-state_part_in_r²SCAN_eV": -2.04}], "in_r²SCAN": {"bader_charge_without_and_with_the_hole_e": [2.6, 2.21], "species'_gain_of_bader_electrons_with_the_hole": 0.98, "correction_for_the_hole's_images_already_included_eV": -0.01}}, {"line": "N 1s", "atom": "N2", "which_is": "N in C2H6N, bonded to 2 C, and to 2 Mo of the surface", "atoms_like_it_with_itself": 1, "bond_lengths_ang": {"C": [1.46, 1.47], "surface Mo": [2.17, 2.19]}, "height_over_the_clean_face's_outermost_heavy_atom_ang": 0.7, "binding_energy_eV": {"r²SCAN": 398.34, "RPBE": 398.4, "PBEsol": 398.58}, "shifts": [{"from": "free Ta(NMe2)5's N bonded to 2 C and Ta (the mean of 5 such atoms, at 402.88 eV in r²SCAN, which lie from 402.74 to 403.32)", "eV": {"r²SCAN": 0.55, "RPBE": 0.48, "PBEsol": 0.68}, "initial-state_part_in_r²SCAN_eV": 2.72, "final-state_part_in_r²SCAN_eV": -2.17}], "in_r²SCAN": {"bader_charge_without_and_with_the_hole_e": [-1.18, -1.18], "species'_gain_of_bader_electrons_with_the_hole": 0.62, "correction_for_the_hole's_images_already_included_eV": -0.01}}, {"line": "C 1s", "atom": "C3", "which_is": "C in C2H6N, bonded to 3 H and N", "atoms_like_it_with_itself": 1, "bond_lengths_ang": {"H": [1.09, 1.09, 1.1], "N": [1.47]}, "height_over_the_clean_face's_outermost_heavy_atom_ang": 1.8, "binding_energy_eV": {"r²SCAN": 285.21, "RPBE": 285.21, "PBEsol": 285.18}, "shifts": [{"from": "free Ta(NMe2)5's C bonded to 3 H and N", "eV": {"r²SCAN": -0.36, "RPBE": -0.47, "PBEsol": -0.31}, "initial-state_part_in_r²SCAN_eV": 1.61, "final-state_part_in_r²SCAN_eV": -1.97}], "in_r²SCAN": {"bader_charge_without_and_with_the_hole_e": [0.35, -0.77], "species'_gain_of_bader_electrons_with_the_hole": 0.54, "correction_for_the_hole's_images_already_included_eV": -0.03}}, {"line": "C 1s", "atom": "C4", "which_is": "C in C2H6N, bonded to 3 H and N", "atoms_like_it_with_itself": 1, "bond_lengths_ang": {"H": [1.09, 1.1, 1.11], "N": [1.46]}, "height_over_the_clean_face's_outermost_heavy_atom_ang": 1.4, "binding_energy_eV": {"r²SCAN": 285.28, "RPBE": 285.26, "PBEsol": 285.25}, "shifts": [{"from": "free Ta(NMe2)5's C bonded to 3 H and N", "eV": {"r²SCAN": -0.3, "RPBE": -0.42, "PBEsol": -0.25}, "initial-state_part_in_r²SCAN_eV": 2.11, "final-state_part_in_r²SCAN_eV": -2.41}], "in_r²SCAN": {"bader_charge_without_and_with_the_hole_e": [0.35, -0.75], "species'_gain_of_bader_electrons_with_the_hole": 0.56, "correction_for_the_hole's_images_already_included_eV": -0.01}}, {"line": "N 1s", "atom": "N5", "which_is": "N in C8H24N4Ta, bonded to 2 C and Ta, and to Mo of the surface", "atoms_like_it_with_itself": 1, "bond_lengths_ang": {"C": [1.48, 1.48], "Ta": [2.24], "surface Mo": [2.47]}, "height_over_the_clean_face's_outermost_heavy_atom_ang": 1.2, "binding_energy_eV": {"r²SCAN": 398.66, "RPBE": 398.69, "PBEsol": 398.85}, "shifts": [{"from": "free Ta(NMe2)5's N bonded to 2 C and Ta (the mean of 5 such atoms, at 402.88 eV in r²SCAN, which lie from 402.74 to 403.32)", "eV": {"r²SCAN": 0.87, "RPBE": 0.76, "PBEsol": 0.95}, "initial-state_part_in_r²SCAN_eV": 3.02, "final-state_part_in_r²SCAN_eV": -2.15}], "in_r²SCAN": {"bader_charge_without_and_with_the_hole_e": [-1.24, -1.19], "species'_gain_of_bader_electrons_with_the_hole": 0.54, "correction_for_the_hole's_images_already_included_eV": -0.02}}, {"line": "N 1s", "atom": "N6", "which_is": "N in C8H24N4Ta, bonded to 2 C and Ta", "atoms_like_it_with_itself": 3, "bond_lengths_ang": {"C": [1.45, 1.46], "Ta": [2.01]}, "height_over_the_clean_face's_outermost_heavy_atom_ang": 2.5, "doubt": "With a hole in every cell the work function is under 2 eV, so the species probably draws too many electrons. In one such test, putting the holes twice as far apart cut those by 30%, and the line by 0.11 eV.", "binding_energy_eV": {"r²SCAN": 398.43, "RPBE": 398.45, "PBEsol": 398.58}, "shifts": [{"from": "free Ta(NMe2)5's N bonded to 2 C and Ta (the mean of 5 such atoms, at 402.88 eV in r²SCAN, which lie from 402.74 to 403.32)", "eV": {"r²SCAN": 0.64, "RPBE": 0.52, "PBEsol": 0.68}, "initial-state_part_in_r²SCAN_eV": 2.41, "final-state_part_in_r²SCAN_eV": -1.77}], "in_r²SCAN": {"bader_charge_without_and_with_the_hole_e": [-1.23, -1.17], "species'_gain_of_bader_electrons_with_the_hole": 0.62, "range_of_the_like_atoms'_initial-state_shifts_from_this_one_eV": [-0.04, 0.18], "correction_for_the_hole's_images_already_included_eV": -0.05}}, {"line": "C 1s", "atom": "C7", "which_is": "C in C8H24N4Ta, bonded to 3 H and N", "atoms_like_it_with_itself": 8, "bond_lengths_ang": {"H": [1.09, 1.09, 1.09], "N": [1.48]}, "height_over_the_clean_face's_outermost_heavy_atom_ang": 1.6, "binding_energy_eV": {"r²SCAN": 285.46, "RPBE": 285.43, "PBEsol": 285.39}, "shifts": [{"from": "free Ta(NMe2)5's C bonded to 3 H and N", "eV": {"r²SCAN": -0.12, "RPBE": -0.26, "PBEsol": -0.1}, "initial-state_part_in_r²SCAN_eV": 1.95, "final-state_part_in_r²SCAN_eV": -2.07}], "in_r²SCAN": {"bader_charge_without_and_with_the_hole_e": [0.23, -0.84], "species'_gain_of_bader_electrons_with_the_hole": 0.48, "range_of_the_like_atoms'_initial-state_shifts_from_this_one_eV": [-0.19, 0.31], "correction_for_the_hole's_images_already_included_eV": -0.02}}, {"line": "Mo 3d5/2", "atom": "Mo8", "which_is": "surface Mo bonded to O and 10 Mo, and to N of the species", "atoms_like_it_with_itself": 1, "bond_lengths_ang": {"O": [2.16], "Mo": "2.59 to 3.28", "species N": [2.19]}, "height_over_the_clean_face's_outermost_heavy_atom_ang": -0.9, "binding_energy_eV": {"r²SCAN": 228.15, "RPBE": 228.1, "PBEsol": 228.11}, "shifts": [{"from": "the substrate's own line", "eV": {"r²SCAN": 0.25, "RPBE": 0.21, "PBEsol": 0.21}, "initial-state_part_in_r²SCAN_eV": 0.4, "final-state_part_in_r²SCAN_eV": -0.15}], "in_r²SCAN": {"bader_charge_without_and_with_the_hole_e": [0.57, 0.14], "correction_for_the_hole's_images_already_included_eV": 0.0}}, {"line": "O 1s", "atom": "O9", "which_is": "surface O bonded to 3 Mo, and to Ta of the species", "atoms_like_it_with_itself": 2, "bond_lengths_ang": {"Mo": [2.08, 2.16, 2.3], "species Ta": [2.18]}, "height_over_the_clean_face's_outermost_heavy_atom_ang": 0.4, "binding_energy_eV": {"r²SCAN": 530.69, "RPBE": 530.71, "PBEsol": 530.95}, "in_r²SCAN": {"bader_charge_without_and_with_the_hole_e": [-1.21, -0.81], "correction_for_the_hole's_images_already_included_eV": -0.01}}, {"line": "Mo 3d5/2", "atom": "Mo10", "which_is": "surface Mo bonded to O, H and 10 Mo", "atoms_like_it_with_itself": 1, "bond_lengths_ang": {"O": [2.07], "H": [2.15], "Mo": "2.61 to 3.17"}, "height_over_the_clean_face's_outermost_heavy_atom_ang": -1.2, "binding_energy_eV": {"r²SCAN": 227.9, "RPBE": 227.87, "PBEsol": 227.87}, "shifts": [{"from": "the substrate's own line", "eV": {"r²SCAN": 0.0, "RPBE": -0.03, "PBEsol": -0.02}, "initial-state_part_in_r²SCAN_eV": 0.13, "final-state_part_in_r²SCAN_eV": -0.13}], "in_r²SCAN": {"bader_charge_without_and_with_the_hole_e": [0.35, -0.09], "correction_for_the_hole's_images_already_included_eV": 0.0}}, {"line": "Mo 3d5/2", "atom": "Mo11", "which_is": "surface Mo bonded to 2 O and 10 Mo, and to N of the species", "atoms_like_it_with_itself": 2, "bond_lengths_ang": {"O": [2.03, 2.11], "Mo": "2.59 to 3.19", "species N": [2.17]}, "height_over_the_clean_face's_outermost_heavy_atom_ang": -1.1, "binding_energy_eV": {"r²SCAN": 228.32, "RPBE": 228.28, "PBEsol": 228.27}, "shifts": [{"from": "the substrate's own line", "eV": {"r²SCAN": 0.42, "RPBE": 0.38, "PBEsol": 0.37}, "initial-state_part_in_r²SCAN_eV": 0.47, "final-state_part_in_r²SCAN_eV": -0.05}], "in_r²SCAN": {"bader_charge_without_and_with_the_hole_e": [0.83, 0.36], "range_of_the_like_atoms'_initial-state_shifts_from_this_one_eV": [0.0, 0.07], "correction_for_the_hole's_images_already_included_eV": 0.0}}], "agreement_of_the_functionals": {"shifts_whose_sign_they_agree_on": 8, "shifts_whose_sign_they_disagree_on": 0, "other_shifts_within_0.1_eV_of_zero_in_one_or_more": 2, "their_mean_span": "0.14 eV, or 31% of the shifts' mean size"}, "clean_face's_top_atoms'_binding_energies_in_r²SCAN_eV": ["O bonded to 3 Mo, 0.0 Å deep: 530.12", "Mo bonded to 2 O and 10 Mo, 1.1 Å deep: 228.29", "Mo bonded to O and 10 Mo, 1.2 Å deep: 228.05", "Mo bonded to 14 Mo, 3.4 Å deep: 228.01"], "structure": {"about": "In Å, with z along the outward normal. The atoms with lines are numbered, and the rest of the species and the slab's nearest atoms follow.", "cell_ang": [[10.891, 0.0, 0.0], [-3.63, 10.268, 0.0], [0.0, 0.0, 24.0]], "atoms": ["Ta1 0.00 0.00 0.00", "N2 -3.55 0.81 -1.33", "C3 -3.73 -0.17 -0.25", "C4 -3.70 2.09 -0.65", "N5 1.98 0.54 -0.89", "N6 -1.17 -1.57 0.47", "C7 2.98 -0.44 -0.42", "Mo8 -2.15 0.53 -2.99", "O9 -0.61 1.26 -1.67", "Mo10 -3.03 3.16 -3.28", "Mo11 -4.73 0.50 -3.12", "C -0.56 2.99 0.69", "N -0.59 1.59 1.09", "C -1.03 1.56 2.49", "H 0.26 3.50 1.22", "H -0.42 3.11 -0.37", "H -1.49 3.51 0.96", "H -0.79 0.62 2.97", "H -2.11 1.74 2.55", "H -0.54 2.36 3.05", "C 1.39 -1.94 1.93", "N 1.04 -0.55 1.66", "C 1.73 0.28 2.64", "H 2.48 -2.08 1.88", "H 0.94 -2.61 1.20", "H 1.08 -2.24 2.94", "H 1.47 1.33 2.53", "H 2.82 0.19 2.56", "H 1.47 -0.04 3.66", "H -3.12 0.14 0.60", "H -3.44 -1.17 -0.55", "H -4.78 -0.18 0.06", "H -3.87 2.96 -1.31", "H -2.82 2.31 -0.03", "H -4.60 2.09 -0.02", "C 2.34 1.86 -0.32", "H 2.21 1.87 0.77", "H 1.70 2.64 -0.74", "H 3.38 2.11 -0.54", "H 3.13 -0.33 0.65", "H 2.64 -1.47 -0.61", "H 3.95 -0.31 -0.89", "C -1.27 -2.91 -0.06", "C -1.85 -1.58 1.76", "H -0.55 -3.08 -0.86", "H -1.05 -3.65 0.72", "H -2.28 -3.12 -0.43", "H -2.83 -2.05 1.65", "H -1.28 -2.17 2.49", "H -2.01 -0.59 2.16", "O -6.17 1.46 -2.06", "O -1.57 3.98 -2.06", "Mo 0.76 0.49 -3.04", "O -5.32 -1.24 -2.09", "O -2.51 6.50 -2.05", "O 0.23 -1.20 -1.83", "Mo -0.22 2.97 -3.16", "O -7.05 3.99 -2.07", "Mo 3.30 0.55 -3.20", "Mo -2.05 4.35 -5.39", "Mo -1.26 -1.94 -3.21", "Mo -5.68 3.05 -3.23", "Mo 2.38 3.17 -3.26", "Mo -3.86 1.76 -5.40", "O -4.35 -3.73 -2.04", "Mo -3.96 5.71 -3.27", "Mo -3.86 -2.11 -3.19", "Mo -5.71 -0.79 -5.41", "Mo -1.12 1.77 -5.32", "Mo -9.32 -2.12 -3.18", "Mo -2.98 -0.76 -5.41", "Mo -6.71 -2.00 -3.30", "Mo -4.78 4.37 -5.45", "Mo -1.10 5.59 -3.19"]}, "run_times": ["the ground state of a slab in VASP, in PBEsol and then RPBE and then r²SCAN (118 atoms): 4,525 s on 16 vCPUs (AMD EPYC).", "a core hole of a slab in VASP, in PBEsol and then RPBE and then r²SCAN, 11 runs (118 atoms): 2,468 to 7,703 s each on 16 vCPUs (AMD EPYC, Intel Xeon)."]}